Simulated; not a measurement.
{"formula": "La6Ge2BiSe3", "space_group": "C2/m", "property": "Bader charges", "method": {"name": "r²SCAN+rVV10, with Bader's analysis of the density", "program": "our DFT code", "known_error": "In our tests on over 100 crystals, our DFT code's and VASP's mean charges of an element differed by 0.01 e in the median, and by about 0.3 e at most, in perchlorates, where our DFT code's match a calculation with all the electrons."}, "notes": ["A Bader charge is not an oxidation state: in a salt it's usually smaller, and in an alloy it also counts how the atoms share the space.", "Our own script averages the atoms' charges, and gives any maximum of the density on a bond between two like atoms of a non-metal or metalloid to those atoms.", "Electrons between the atoms, as in an electride, count as an atom's unless the density has a maximum there.", "The values leave out spin–orbit coupling."], "values": {"mean_charges_e": {"La": 1.59, "Ge": -1.88, "Bi": -1.54, "Se": -1.41}, "mean_basin_volumes_Å3": {"La": 24.0, "Ge": 37.2, "Bi": 42.8, "Se": 35.3}}, "structure": {"cell": {"a": 19.212, "b": 4.429, "c": 8.84, "beta": 102.52}, "sites": [["La", "4i", 0.1697, 0, 0.5782], ["La", "4i", 0.1712, 0, 0.0965], ["La", "4i", 0.4955, 0, 0.7379], ["Ge", "4i", 0.3332, 0, 0.666], ["Bi", "2a", 0, 0, 0], ["Se", "2c", 0, 0, 0.5], ["Se", "4i", 0.3355, 0, 0.1664]], "relaxed_in": "r²SCAN+rVV10", "starting_structure": "a calculated one from the Alexandria database"}, "ground_state": {"method": "r²SCAN+rVV10", "program": "our DFT code", "energy_above_hull_meV_per_atom": 29, "magnetic_order": "none"}, "run_times": {"this_property": ["Our DFT code, r²SCAN+rVV10 single point with Bader charges (12 atoms, 270 k-points): 29 s on 16 vCPUs (AMD EPYC)."]}}